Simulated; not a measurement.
{"formula": "Tl3Bi3PaS8", "space_group": "R-3m", "property": "magnetic ordering temperature, exchange couplings and magnons", "method": {"name": "r²SCAN+rVV10 fit to collinear orders' energies, with a classical Monte Carlo", "program": "The DFT code and UppASD 6.0.2", "known_error": "Our tests had too few crystals with such spins to give its error."}, "notes": ["These values belong to the calculated collinear order, which may well not be the real one, and another order would have others.", "The couplings are from the energies of collinear orders, with the relaxed crystal held. 6 runs were made, in cells of up to 30 atoms. The k-meshes have 49 to 64 points.", "The Curie–Weiss temperature is much rougher than an ordering temperature, and can have the wrong sign where couplings compete.", "With the same couplings, quantum spins S would have mean-field and Curie–Weiss temperatures (S + 1)/S times as large as these classical ones.", "The remaining notes are on the crystal's structure and ground state.", "Few compounds of Pa have been made, so a missing competing phase is likelier than usual.", "A partly filled 5f shell has several states in r²SCAN, and a calculation can end in one that is up to 0.1 eV per atom above the lowest, with another gap and another ranking of the magnetic orders.", "r²SCAN puts the filled 5f levels of protactinium too high and the empty ones too low, so the real gap may be much wider than r²SCAN's.", "r²SCAN+rVV10 can choose the wrong magnetic order, or give one to a crystal that really has none."], "caution": "Some of these results are doubtful; see the notes after them.", "values": {"neel_temperature_K": null}, "structure": {"cell": {"a": 8.142, "c": 22.281}, "sites": [["Tl", "9d", 0.5, 0, 0.5], ["Bi", "9e", 0.5, 0, 0], ["Pa", "3a", 0, 0, 0], ["S", "6c", 0, 0, 0.2625], ["S", "18h", 0.1619, 0.8381, 0.0682]], "relaxed_in": "r²SCAN+rVV10", "starting_structure": "a calculated one from the Alexandria database"}, "ground_state": {"method": "r²SCAN+rVV10", "program": "dft", "energy_above_hull_meV_per_atom": 25, "magnetic_order": "antiferromagnetic"}, "notes_on_the_results": {"notes": ["The fit is too poor for any of the figures below to be given as a value. Such a misfit comes from couplings of more than two spins, from orbitals that are filled differently in different orders, or from longer couplings than could be fitted.", "They are fitted to E = −Σ J e·e over pairs of unit vectors, so a positive J favours parallel spins. There are 2 couplings, out to 8.8 Å, which take in those of longer bonds. The fit misses the energies by 0.38 meV per spin, where those energies span 6.0 meV per spin. The spins are Pa 1.0 μB, by the orders' net moments. In this method it is a metal, whose couplings can reach much further than these cells show, so the fit is rougher than an insulator's. Spin–orbit coupling is left out, and the functional describes the f moments of Pa badly, so what follows may be far from the truth.", "The chief couplings in meV, each with the first atom's number of such neighbours and how their spins lie: Pa–Pa −1.09 (6 at 8.14 Å, 67% opposed), −0.41 (6 at 8.79 Å, 67% opposed).", "All of one atom's couplings add up to: Pa +3.01 meV. In such a sum each counts as positive where it favours this order. In the model, parallel spins lie 6.0 meV per spin above this order, with the structure held.", "Cooled in UppASD, the model ends in a spiral or canted state, 0.21 meV per spin below this order. That gain is 12.3% of the cooled state's energy. In that state the Pa–Pa pairs at 8.14 Å that are parallel in this order have a mean cosine of 0.00, and the Pa–Pa pairs at 8.14 Å that are opposed in this order have a mean cosine of −0.71. The gain is under twice what the fit misses its own energies by, so it doesn't show which state is really lower.", "In a classical Monte Carlo (UppASD) the cooled state orders at 4.3 K, against 13 K in mean field. That state isn't the collinear order that was calculated. In one direction the order has next to no stiffness, so the Monte Carlo's figure depends much on the shape of the sample that was simulated, and isn't given as a value. The Curie–Weiss temperature is −35 K.", "The remaining notes are on the crystal's structure and ground state.", "The ground state's moments on protactinium are the spins alone, without the orbital moments that spin–orbit coupling brings. The real moments on protactinium, and their order, may be quite different, or they may vanish."]}, "run_times": {"this_property": ["r²SCAN+rVV10 single point, 6 runs (30 atoms, spin-polarised): from 18 s (49 k-points) to 45 s (60 k-points) on 16 vCPUs (Intel Xeon), summing to 3.2 min.", "UppASD, classical Heisenberg Monte Carlo temperature scan with the model's ground state (2 spins and 12 couplings per cell, supercells of some thousands of spins): 30 s on 16 vCPUs (AMD EPYC).", "Together these used 59 vCPU-minutes."]}}